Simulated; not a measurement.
{"material": "amorphous Al₅₄P₂₄Si₂₂ oxide", "family": "silicate glasses and oxynitrides", "design": {"base": "Al", "second": "Si", "second_percent": 22, "third": "P", "third_percent": 24, "fourth": null, "fourth_percent": 0, "nitrogen": 0}, "nominal_atomic_percent": {"Al": 18.95, "O": 64.91, "P": 8.42, "Si": 7.72}, "method": "One cell of this glass, which learned potentials quenched from the melt and DFT then relaxed. One cell's values scatter about the glass's. Springs kept the hot anions from pairing. So fast a quench leaves more disorder than a real glass has, and the composition may really crystallise or unmix. VASP then calculated the cells in r²SCAN+rVV10 at one k-point, without spin. A cell counts as relaxed if no force is over 0.15 eV/Å. A learned potential proposes how the ions follow a strain or a field, and directions in which it slides are pinned. That can leave one cell's modulus a fifth too high. The moduli are Voigt's averages, an upper bound. Neighbours are counted within 1.32 times the cation's usual distance to its three nearest anions, and their means are over the cations. The mean bond length averages each kind of bond's median. The formation energy is from the elements' crystals and molecules, whose runs had their own cutoff and k-meshes, with no correction. The electrons' responses are plain r²SCAN's. The spectrum is of independent electrons on a finer mesh, with the empty bands raised by HSE06's shift. Tauc's line is fitted where α is 30,000 to 200,000 per cm, and no gap is given where it ends well below the cells' lowest transitions. The index is at 633 nm, from ε∞ in a finite field, with that spectrum's dispersion.", "check_against_measurements": {"summary": "Against measurements on dense films and bulk glasses of oxides and oxynitrides, this method's mean error, and its root-mean-square error in a change, were: density 1% low and 5% (45 cases); Young's modulus 18% low and 21% (29 cases); index 1% high and 3% (34 cases); dielectric constant κ 3% low and 37% (76 cases); Tauc gap 13% low and 23% (31 cases, and 1 with no value). Over amorphous materials of all sorts, they were 1% high and 2% for 50 bond lengths, and 1% high and 13% for 53 coordination numbers. No formation energy or thermal conductivity was compared.", "properties": {"density": {"bar": "met", "least_change_taken_as_resolved": "12%"}, "Young's modulus": {"bar": "missed, with an error in a change of 21% (23% among films), against a bar of 11% and 64% for predicting no change", "least_change_taken_as_resolved": "26%"}, "refractive index": {"bar": "missed, with an error in a change of 4.1% among films, against a bar of 3.5% and 19% for predicting no change", "least_change_taken_as_resolved": "7%"}, "dielectric constant κ": {"bar": "missed, with an error in a change of 37% (45% among films), against a bar of 15% and 90% for predicting no change", "least_change_taken_as_resolved": "45%"}, "Tauc gap": {"bar": "missed, with an error in a change of 23%, against a bar of 9% and 39% for predicting no change", "least_change_taken_as_resolved": "26%"}, "mean bond length": {"bar": "missed, with an error in a change of 2.7% among films, against a bar of 2% and 22% for predicting no change", "least_change_taken_as_resolved": "4%"}, "mean coordination number": {"bar": "missed, with an error in a change of 13% (15% among films), against a bar of 10% and 69% for predicting no change", "least_change_taken_as_resolved": "17%"}}}, "atoms_in_the_cell": {"Al": 20, "O": 66, "P": 8, "Si": 8}, "density_g_per_cm3": 2.67, "youngs_modulus_gpa": 85.451, "mean_coordination": 4.194, "mean_bond_length_angstrom": 1.69, "formation_energy_ev_per_atom": -2.948, "static_dielectric_constant": 5.868, "refractive_index": 1.556, "tauc_gap_ev": 6.626, "bulk_modulus_gpa": 57.272, "shear_modulus_gpa": 34.144, "electronic_dielectric_constant": 2.393, "hse06_gap_between_levels_at_gamma_ev": 5.524, "failures": [], "structure_from_the_learned_potential": {"cubic_cell_side_angstrom": 10.872, "positions_angstrom": {"Al": [[5.525, 8.425, 0.024], [4.606, 4.644, 3.001], [1.198, 3.018, 7.355], [6.512, 0.879, 1.122], [1.93, 2.87, 3.789], [5.456, 6.094, 5.939], [1.279, 5.289, 9.702], [1.164, 8.29, 8.077], [9.032, 10.662, 2.216], [1.017, 0.948, 0.987], [6.858, 5.094, 8.632], [8.732, 5.369, 2.018], [3.818, 4.296, 8.329], [9.936, 7.061, 9.333], [10.778, 5.209, 4.435], [5.741, 10.361, 3.26], [8.674, 2.991, 5.406], [2.642, 4.893, 5.385], [9.151, 8.709, 6.735], [1.05, 10.0, 3.274]], "O": [[9.905, 1.798, 5.648], [1.534, 3.5, 5.651], [1.996, 4.326, 8.319], [7.954, 6.859, 9.041], [8.168, 2.924, 3.716], [6.195, 4.834, 10.226], [5.378, 8.674, 3.121], [0.684, 0.295, 4.626], [7.032, 5.455, 5.363], [5.273, 0.18, 4.767], [7.212, 8.815, 0.385], [2.992, 1.576, 4.233], [9.833, 4.192, 1.415], [9.801, 10.215, 6.194], [1.286, 6.087, 5.073], [5.78, 8.352, 9.139], [4.946, 6.082, 3.941], [5.19, 6.793, 0.54], [3.213, 10.844, 6.365], [2.63, 10.015, 2.595], [8.619, 0.778, 0.662], [10.487, 3.09, 7.929], [3.882, 0.212, 8.732], [9.029, 7.285, 5.749], [10.25, 5.22, 9.474], [1.081, 7.017, 9.335], [0.683, 4.27, 3.248], [4.084, 2.766, 9.191], [4.473, 4.575, 1.233], [3.859, 5.427, 9.75], [1.779, 9.923, 8.322], [5.774, 0.904, 10.449], [9.045, 0.432, 9.047], [6.056, 1.484, 8.033], [9.312, 5.953, 3.621], [3.113, 4.242, 3.807], [8.913, 2.796, 10.036], [9.048, 8.883, 2.052], [10.259, 8.15, 7.958], [6.146, 6.451, 7.653], [1.21, 2.428, 2.029], [7.152, 4.786, 2.414], [0.617, 8.526, 4.128], [4.154, 9.322, 0.425], [5.699, 3.955, 7.651], [9.638, 8.249, 10.598], [5.633, 3.324, 3.611], [10.854, 1.439, 10.569], [2.597, 0.576, 0.447], [3.909, 5.218, 6.551], [9.498, 4.605, 5.561], [4.612, 2.297, 6.185], [1.874, 8.023, 6.543], [1.898, 1.486, 7.781], [5.213, 7.798, 5.663], [0.037, 10.739, 1.998], [8.25, 4.341, 8.066], [4.861, 0.392, 1.978], [9.142, 0.139, 3.959], [7.217, 10.784, 2.433], [1.366, 4.624, 0.461], [7.16, 2.569, 6.134], [6.849, 2.521, 1.588], [7.502, 8.73, 7.389], [8.324, 6.692, 1.036], [3.05, 7.755, 4.15]], "P": [[2.649, 0.172, 7.808], [4.923, 5.398, 0.025], [6.864, 7.727, 8.307], [9.353, 1.261, 10.213], [6.964, 3.321, 2.852], [8.549, 8.187, 0.808], [10.1, 0.368, 5.104], [5.929, 2.561, 6.97]], "Si": [[0.52, 3.91, 1.618], [9.497, 3.829, 8.903], [4.665, 7.711, 4.156], [1.692, 7.738, 4.999], [3.537, 10.487, 1.334], [4.011, 0.972, 5.28], [4.895, 1.399, 9.257], [8.503, 5.948, 5.122]]}}, "structure_relaxed_by_dft": {"cubic_cell_side_angstrom": 10.876, "positions_angstrom": {"Al": [[5.539, 8.429, 0.031], [4.608, 4.647, 2.997], [1.2, 3.023, 7.348], [6.543, 0.876, 1.112], [1.933, 2.874, 3.782], [5.455, 6.091, 5.951], [1.267, 5.29, 9.697], [1.16, 8.295, 8.074], [9.035, 10.669, 2.212], [1.022, 0.95, 0.985], [6.868, 5.105, 8.637], [8.736, 5.362, 2.031], [3.82, 4.303, 8.334], [9.941, 7.06, 9.326], [10.785, 5.185, 4.451], [5.75, 10.366, 3.258], [8.665, 2.99, 5.426], [2.643, 4.894, 5.377], [9.147, 8.715, 6.741], [1.046, 10.012, 3.278]], "O": [[9.894, 1.791, 5.651], [1.522, 3.51, 5.646], [1.997, 4.33, 8.323], [7.959, 6.861, 9.036], [8.161, 2.938, 3.736], [6.212, 4.839, 10.237], [5.393, 8.677, 3.13], [0.673, 0.29, 4.633], [7.03, 5.453, 5.38], [5.286, 0.191, 4.763], [7.227, 8.805, 0.39], [2.986, 1.577, 4.237], [9.827, 4.182, 1.413], [9.789, 10.215, 6.184], [1.289, 6.085, 5.057], [5.792, 8.357, 9.152], [4.952, 6.083, 3.938], [5.197, 6.798, 0.537], [3.226, 10.851, 6.366], [2.625, 10.037, 2.596], [8.604, 0.77, 0.65], [10.498, 3.084, 7.942], [3.873, 0.218, 8.731], [9.03, 7.29, 5.755], [10.246, 5.22, 9.47], [1.077, 7.015, 9.326], [0.678, 4.262, 3.243], [4.084, 2.772, 9.196], [4.483, 4.58, 1.23], [3.881, 5.43, 9.753], [1.774, 9.935, 8.295], [5.774, 0.891, 10.456], [9.06, 0.416, 9.048], [6.051, 1.494, 8.043], [9.32, 5.934, 3.635], [3.115, 4.242, 3.801], [8.904, 2.782, 10.028], [9.065, 8.889, 2.045], [10.257, 8.161, 7.962], [6.142, 6.459, 7.662], [1.217, 2.426, 2.021], [7.151, 4.783, 2.414], [0.617, 8.526, 4.108], [4.17, 9.327, 0.441], [5.697, 3.965, 7.656], [9.643, 8.229, 10.606], [5.632, 3.328, 3.611], [10.842, 1.437, 10.586], [2.604, 0.58, 0.438], [3.905, 5.216, 6.549], [9.502, 4.599, 5.581], [4.611, 2.303, 6.191], [1.857, 8.021, 6.537], [1.904, 1.493, 7.763], [5.214, 7.796, 5.673], [0.035, 10.753, 1.998], [8.247, 4.335, 8.057], [4.871, 0.398, 1.979], [9.146, 0.147, 3.951], [7.225, 10.779, 2.431], [1.36, 4.629, 0.451], [7.149, 2.571, 6.144], [6.862, 2.511, 1.608], [7.497, 8.732, 7.39], [8.333, 6.695, 1.062], [3.056, 7.764, 4.156]], "P": [[2.649, 0.179, 7.8], [4.938, 5.402, 0.026], [6.862, 7.732, 8.31], [9.351, 1.253, 10.209], [6.964, 3.323, 2.86], [8.56, 8.18, 0.813], [10.093, 0.368, 5.104], [5.923, 2.571, 6.98]], "Si": [[0.517, 3.907, 1.612], [9.493, 3.824, 8.9], [4.672, 7.711, 4.164], [1.686, 7.736, 4.99], [3.544, 10.501, 1.338], [4.017, 0.979, 5.276], [4.889, 1.399, 9.27], [8.504, 5.946, 5.137]]}}, "run_times": ["melt and quench on the learned potential PET-MAD-S 1.6 (with VASP's single points, to correct its pressure), 6 runs (97 to 103 atoms): 3,899 to 9,218 s each on 4 vCPUs (AMD EPYC, Intel Xeon).", "r²SCAN+rVV10 relaxation in VASP, 6 runs (97 to 103 atoms): 270 to 427 s each on 16 vCPUs (AMD EPYC, Intel Xeon).", "r²SCAN response to a field in VASP, 4 runs (102 to 103 atoms): 1,084 to 2,346 s each on 16 vCPUs (AMD EPYC, Intel Xeon).", "r²SCAN response to a field in VASP (again, by damped steps, as the Born charges had missed their sum rule), 3 runs (102 to 103 atoms): 1,582 to 2,778 s each on 16 vCPUs (AMD EPYC).", "r²SCAN+rVV10 force constants in VASP, 4 runs (102 to 103 atoms): 581 to 768 s each on 16 vCPUs (AMD EPYC).", "r²SCAN+rVV10 elastic constants in VASP, 6 runs (97 to 103 atoms): 599 to 1,877 s each on 16 vCPUs (AMD EPYC, Intel Xeon).", "HSE06 levels in VASP, 4 runs (102 to 103 atoms): 97 to 225 s each on 16 vCPUs (AMD EPYC, Intel Xeon).", "r²SCAN optical spectrum in VASP, 4 runs (102 to 103 atoms): 417 to 1,060 s each on 16 vCPUs (AMD EPYC)."]}